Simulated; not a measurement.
{"material": "amorphous C₈₃H₁₇ at 1.867 g/cm³", "family": "covalent amorphous films", "design": {"base": "C", "second": "H", "second_percent": 17, "third": null, "third_percent": 0, "fourth": null, "fourth_percent": 0, "packing": 60}, "nominal_atomic_percent": {"C": 83.0, "H": 17.0}, "method": "One cell of this glass, which learned potentials quenched from the melt and DFT then relaxed. One cell's values scatter about the glass's. Springs hindered gas molecules from forming while it was hot, and where there is Si they also hinder any O from bonding to C or H. The density is an input. So fast a quench leaves far more dangling bonds than a real film has, and the composition may really crystallise or unmix. VASP then calculated the cells in r²SCAN+rVV10 at one k-point, without spin. A cell counts as relaxed if no force is over 0.15 eV/Å. A learned potential proposes how the ions follow a strain or a field, and directions in which it slides are pinned. That can leave one cell's modulus a fifth too high. The moduli are Voigt's averages, an upper bound. Neighbours are counted within 0.4 Å of the sum of their covalent radii but not across four-membered rings, and their means are over the atoms other than hydrogen. The mean bond length averages each kind of bond's median, and leaves out bonds to hydrogen. The formation energy is from the elements' crystals and molecules, whose runs had their own cutoff and k-meshes, with no correction. The electrons' responses are plain r²SCAN's. The spectrum is of independent electrons on a finer mesh, with the empty bands raised by HSE06's shift. The index is at 633 nm, from ε∞ in a finite field, with that spectrum's dispersion. A defect's absorption can pull a cell's index below √ε∞.", "check_against_measurements": {"summary": "Against measurements on deposited films, at their measured densities, this method's mean error, and its root-mean-square error in a change, were: Young's modulus 15% high and 31% (9 cases, and 4 with no value); index 31% high and 76% (10 cases, and 7 with no value); dielectric constant κ 4% low and 23% (13 cases, and 1 with no value). Over amorphous materials of all sorts, they were 1% high and 2% for 50 bond lengths, and 1% high and 13% for 53 coordination numbers. The index did no better than predicting no change. No formation energy or thermal conductivity was compared.", "properties": {"Young's modulus": {"bar": "missed, with an error in a change of 31%, against a bar of 22% and 143% for predicting no change", "least_change_taken_as_resolved": "37%"}, "dielectric constant κ": {"bar": "missed, with an error in a change of 23%, against a bar of 15% and 40% for predicting no change", "least_change_taken_as_resolved": "27%"}, "mean bond length": {"bar": "missed, with an error in a change of 2.7% among films, against a bar of 2% and 22% for predicting no change", "least_change_taken_as_resolved": "4%"}, "mean coordination number": {"bar": "missed, with an error in a change of 13% (15% among films), against a bar of 10% and 69% for predicting no change", "least_change_taken_as_resolved": "17%"}}, "failed": {"refractive index": "an error in a change of 76%, against a bar of 3.5% and 18% for predicting no change"}}, "atoms_in_the_cell": {"C": 92, "H": 18}, "density_g_per_cm3": 1.867, "youngs_modulus_gpa": 158.029, "mean_coordination": 3.109, "mean_bond_length_angstrom": 1.43, "formation_energy_ev_per_atom": 0.394, "pressure_gpa": -0.374, "bulk_modulus_gpa": 114.471, "shear_modulus_gpa": 62.22, "failures": [], "structure_from_the_learned_potential": {"cubic_cell_side_angstrom": 9.997, "positions_angstrom": {"C": [[2.998, 9.777, 1.468], [1.349, 5.491, 3.724], [6.704, 5.588, 9.86], [8.602, 7.802, 8.098], [8.798, 3.61, 6.842], [3.861, 4.459, 6.205], [4.77, 0.179, 4.787], [8.511, 2.626, 8.974], [7.134, 1.863, 7.16], [2.659, 9.385, 2.811], [1.932, 2.844, 6.936], [6.031, 0.89, 5.237], [0.738, 1.078, 8.183], [8.994, 0.65, 1.62], [7.806, 2.548, 4.881], [4.908, 8.969, 7.076], [6.472, 5.45, 8.493], [7.508, 1.793, 8.498], [5.12, 4.831, 6.713], [8.281, 6.868, 6.978], [4.898, 0.573, 7.216], [9.347, 8.165, 1.724], [8.722, 9.341, 2.116], [7.688, 9.408, 3.062], [8.153, 7.06, 3.506], [0.091, 8.258, 7.968], [1.979, 1.495, 2.692], [1.037, 1.08, 5.682], [5.378, 6.619, 4.306], [9.296, 5.808, 6.871], [0.093, 5.72, 8.084], [5.928, 4.787, 0.806], [9.096, 2.437, 0.261], [3.979, 3.028, 1.223], [3.057, 3.701, 7.125], [6.218, 5.462, 6.149], [1.839, 6.625, 3.232], [1.798, 0.264, 3.458], [9.49, 8.106, 0.262], [3.535, 8.429, 3.465], [2.584, 2.607, 9.179], [9.322, 7.107, 2.663], [7.035, 1.431, 4.437], [0.538, 6.138, 2.57], [9.791, 4.663, 8.957], [3.069, 3.695, 2.3], [0.956, 6.956, 8.137], [5.383, 4.724, 8.113], [0.585, 5.592, 1.159], [4.863, 4.002, 0.407], [9.035, 3.666, 8.235], [1.879, 3.178, 4.499], [1.156, 0.042, 4.731], [9.031, 4.729, 6.0], [8.541, 7.314, 9.561], [0.167, 0.381, 9.349], [1.613, 2.174, 8.167], [2.061, 4.634, 4.568], [0.767, 8.818, 5.408], [7.197, 8.182, 3.578], [6.481, 5.854, 4.814], [7.489, 0.837, 3.282], [8.424, 3.473, 3.959], [6.917, 6.196, 7.265], [2.329, 1.162, 1.28], [3.342, 5.1, 5.018], [3.546, 9.033, 0.538], [2.213, 2.75, 3.178], [9.522, 1.104, 0.442], [0.412, 9.098, 6.739], [4.412, 8.382, 8.238], [5.818, 7.932, 3.962], [3.949, 8.646, 9.376], [3.985, 6.228, 4.348], [3.429, 3.527, 8.475], [3.132, 7.094, 3.565], [7.786, 5.929, 4.268], [2.966, 2.228, 0.448], [8.355, 1.579, 2.472], [7.673, 6.496, 0.285], [0.071, 9.01, 9.298], [9.151, 3.474, 1.247], [7.915, 2.669, 6.29], [1.545, 2.394, 5.638], [8.617, 4.754, 4.65], [8.658, 2.995, 2.567], [4.104, 9.879, 6.16], [0.613, 0.49, 6.92], [4.762, 8.897, 3.956], [6.043, 1.158, 6.582], [4.555, 4.082, 9.022], [9.828, 4.631, 0.536]], "H": [[3.03, 9.794, 6.222], [7.794, 6.535, 1.35], [1.57, 7.047, 9.029], [0.767, 7.842, 4.951], [1.646, 6.885, 7.293], [7.046, 1.076, 9.166], [4.121, 0.92, 4.301], [1.396, 0.9, 0.797], [2.441, 4.421, 1.783], [1.232, 6.169, 0.515], [3.725, 4.249, 2.962], [6.26, 7.076, 7.369], [7.962, 8.69, 8.034], [8.151, 7.442, 6.056], [4.636, 2.327, 1.755], [4.468, 0.922, 8.143], [6.229, 4.834, 1.849], [5.794, 8.573, 6.592]]}}, "structure_relaxed_by_dft": {"cubic_cell_side_angstrom": 9.997, "positions_angstrom": {"C": [[2.944, 9.738, 1.374], [1.335, 5.486, 3.68], [6.697, 5.545, 9.816], [8.545, 7.809, 8.088], [8.772, 3.602, 6.821], [3.852, 4.427, 6.167], [4.73, 0.157, 4.794], [8.485, 2.637, 8.947], [7.09, 1.867, 7.148], [2.645, 9.342, 2.712], [1.898, 2.852, 6.9], [5.981, 0.91, 5.226], [0.712, 1.076, 8.141], [8.967, 0.65, 1.591], [7.782, 2.543, 4.865], [5.039, 8.955, 7.096], [6.502, 5.365, 8.445], [7.485, 1.788, 8.487], [5.126, 4.763, 6.675], [8.221, 6.896, 6.946], [4.897, 0.504, 7.241], [9.344, 8.173, 1.706], [8.706, 9.341, 2.101], [7.682, 9.41, 3.058], [8.14, 7.061, 3.468], [0.049, 8.268, 7.939], [1.96, 1.461, 2.659], [1.009, 1.064, 5.639], [5.37, 6.632, 4.314], [9.267, 5.828, 6.819], [0.065, 5.73, 8.034], [5.923, 4.748, 0.767], [9.088, 2.444, 0.225], [3.977, 2.986, 1.193], [3.046, 3.675, 7.083], [6.21, 5.422, 6.11], [1.852, 6.613, 3.185], [1.784, 0.23, 3.401], [9.453, 8.114, 0.244], [3.549, 8.413, 3.372], [2.556, 2.583, 9.149], [9.319, 7.105, 2.644], [7.001, 1.433, 4.423], [0.534, 6.127, 2.531], [9.779, 4.668, 8.916], [3.069, 3.679, 2.265], [0.924, 6.964, 8.1], [5.407, 4.635, 8.069], [0.587, 5.599, 1.113], [4.86, 3.949, 0.374], [8.998, 3.678, 8.207], [1.871, 3.165, 4.462], [1.134, 0.014, 4.688], [8.993, 4.723, 5.985], [8.499, 7.315, 9.542], [0.123, 0.382, 9.311], [1.58, 2.177, 8.145], [2.047, 4.635, 4.533], [0.756, 8.796, 5.386], [7.183, 8.18, 3.562], [6.468, 5.829, 4.758], [7.494, 0.831, 3.285], [8.427, 3.463, 3.937], [6.898, 6.158, 7.225], [2.303, 1.14, 1.235], [3.331, 5.091, 4.992], [3.525, 9.023, 0.392], [2.209, 2.739, 3.145], [9.48, 1.101, 0.402], [0.358, 9.094, 6.709], [4.667, 8.168, 8.243], [5.805, 7.937, 3.944], [4.005, 8.604, 9.284], [3.971, 6.227, 4.347], [3.427, 3.478, 8.439], [3.154, 7.065, 3.505], [7.765, 5.923, 4.224], [2.947, 2.195, 0.418], [8.353, 1.583, 2.46], [7.653, 6.469, 0.254], [0.041, 9.008, 9.27], [9.143, 3.479, 1.201], [7.88, 2.663, 6.277], [1.509, 2.389, 5.606], [8.585, 4.742, 4.629], [8.663, 2.995, 2.541], [4.125, 9.768, 6.186], [0.563, 0.49, 6.874], [4.744, 8.907, 3.916], [5.992, 1.177, 6.575], [4.566, 4.008, 8.986], [9.827, 4.642, 0.477]], "H": [[3.06, 9.601, 6.269], [7.779, 6.49, 1.324], [1.543, 7.044, 8.989], [0.821, 7.801, 4.965], [1.623, 6.906, 7.259], [7.025, 1.068, 9.161], [4.043, 0.895, 4.353], [1.353, 0.907, 0.752], [2.451, 4.4, 1.719], [1.264, 6.168, 0.488], [3.727, 4.255, 2.913], [6.147, 6.986, 7.439], [7.914, 8.706, 8.024], [8.079, 7.506, 6.049], [4.638, 2.282, 1.725], [4.459, 0.837, 8.175], [6.213, 4.82, 1.815], [5.955, 8.671, 6.573]]}}, "run_times": ["melt and quenches on learned NEPs in LAMMPS, and an anneal on PET-MAD-S 1.6, 6 runs (110 to 117 atoms): 5,943 to 7,850 s each on 4 vCPUs (AMD EPYC).", "r²SCAN+rVV10 relaxation in VASP, 5 runs (110 to 117 atoms): 297 to 909 s each on 16 vCPUs (AMD EPYC, Intel Xeon).", "a step, with no result, 3 runs: 48 to 79 s each on 16 vCPUs (AMD EPYC, Intel Xeon).", "r²SCAN+rVV10 elastic constants in VASP, 5 runs (110 to 117 atoms): 565 to 932 s each on 16 vCPUs (AMD EPYC, Intel Xeon).", "HSE06 levels in VASP, 3 runs (116 to 117 atoms): 67 to 111 s each on 16 vCPUs (AMD EPYC, Intel Xeon).", "r²SCAN optical spectrum in VASP, 3 runs (116 to 117 atoms): 314 to 498 s each on 16 vCPUs (AMD EPYC, Intel Xeon)."]}